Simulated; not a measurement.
{"formula": "La3TiO6", "space_group": "Cmc2_1", "property": "lattice thermal conductivity", "of": {"temperature_K": 300}, "method": {"name": "harmonic phonons by finite displacements in r²SCAN+U", "program": "Our DFT code for the forces and phonopy 4.13 for the interpolation, with our own scripts for the force constants and sums", "known_error": "In our tests of r²SCAN, 11 of 136 crystals with a measured structure had an imaginary mode, and in 7 crystals whose lowest mode was at 20i to 73i cm⁻¹, VASP's lay within 9 cm⁻¹ of it."}, "notes": ["Wavevectors q are in the reciprocal axes of the conventional cell.", "The remaining notes are on the crystal's structure and ground state.", "r²SCAN+U can choose the wrong magnetic order, or give one to a crystal that really has none.", "A U can give moments to a compound with one d electron that really has none, as it does the metal SrVO₃, and VO₂, whose ions really pair."], "caution": "Some of these results are doubtful; see the notes after them.", "structure": {"cell": {"a": 9.491, "b": 11.822, "c": 5.757}, "sites": [["La", "4a", 0, 0.1045, 0], ["La", "8b", 0.1947, 0.3925, 0.0385], ["Ti", "4a", 0, 0.308, 0.5735], ["O", "4a", 0, 0.2818, 0.2435], ["O", "4a", 0, 0.4488, 0.7486], ["O", "8b", 0.1579, 0.2435, 0.7395], ["O", "8b", 0.1586, 0.0115, 0.2719]], "relaxed_in": "r²SCAN+U (U = 1.4 eV on Ti)", "starting_structure": "a calculated one from the Alexandria database"}, "values": {"conductivity_W_per_m_K": null}, "ground_state": {"method": "r²SCAN+U", "program": "our DFT code", "energy_above_hull_meV_per_atom": 75, "magnetic_order": "ferromagnetic", "kind_of_order_is_decided_in_this_method": false}, "notes_on_the_results": {"notes": ["No conductivity was calculated, since the Boltzmann equation needs every phonon to be real.", "There are imaginary modes at 5 of the 6 wavevectors that were calculated. The lowest calculated mode is 81i cm⁻¹ at q = (1, 0, 1/2). It has 61% of its kinetic energy on La and 33% on Ti. Ti moves furthest. So the crystal would distort at 0 K, unless zero-point motion prevents it. Heat can make such a structure stable, which harmonic phonons can't show.", "The remaining notes are on the crystal's structure and ground state.", "The magnetic order is undecided, since the lowest states are too close to rank with confidence.", "The gap depends on the order: in r²SCAN+U and on the same k-points, another state, with opposed spins and no net moment, has a gap that is 0.06 eV wider."]}, "run_times": {"this_property": ["Our DFT code, r²SCAN+U single point, 146 runs (spin-polarised): from 56 s (20 atoms, 192 k-points) to 9.0 min (40 atoms, 96 k-points) on 16 vCPUs (AMD EPYC), summing to 12 h.", "Our DFT code, PBEsol+U single point, 4 runs (20 atoms, spin-polarised): from 8 s (16 k-points, light settings) to 29 s (32 k-points) on 4 vCPUs, summing to 62 s.", "Our DFT code, PBEsol+U single point (20 atoms, 120 k-points, spin-polarised): 34 s on 16 vCPUs (Intel Xeon).", "Our DFT code, PBEsol+U search for the lowest filling of the orbitals, 2 runs (20 atoms, 8 k-points, spin-polarised, light settings): 7 to 80 s each on 4 vCPUs.", "Our DFT code, PBEsol+U relaxation (20 atoms, 32 k-points, spin-polarised, 8 steps): 72 s on 4 vCPUs (Intel Xeon 6975P-C).", "Our DFT code, PBEsol+U single point with band energies, 2 runs (20 atoms, 120 k-points, spin-polarised): 42 s (bands at 4 k-points) and 11 min (bands at 55 k-points) on 4 vCPUs (AMD EPYC).", "Our DFT code, PBEsol+U DFPT permittivity and Born charges with their ground state (20 atoms, 54 k-points, 96-point k-mesh for the field's response in a reduced basis, spin-polarised): 2.6 min on 16 vCPUs (AMD EPYC).", "phonopy, phonon spectrum and thermal properties from given force constants (20 atoms): 4 s on 4 vCPUs (AMD EPYC).", "phonopy, phonon density of states from given force constants (20 atoms): 2 s on 4 vCPUs (AMD EPYC).", "Together these used 187 vCPU-hours."]}}